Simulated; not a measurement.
{"formula": "RbLiLa2O4", "space_group": "Cmcm", "property": "relaxed structure and formation energy", "method": {"name": "r²SCAN", "program": "dft", "known_error": "On oxides and halides in our tests, it missed measured formation enthalpies by 0.07 eV per atom and volumes by 1% on average. Its competing phases and elements may have used any of our builds. Put on one zero, their energies agreed within 0.13 meV per atom in nine of ten, but about one magnetic run in fifty ended in another state."}, "notes": ["A learned potential took the relaxation's first steps, and DFT finished it. No distortion of lower symmetry was looked for, except any that an order of spins or orbitals brings, so the crystal may be unstable against one.", "The hull is built from a list of measured and predicted phases of these elements, in the same method. Most of those were relaxed by a learned potential and then loosely by DFT, which in a few left the potential's cell as it was.", "A label such as O1 counts that element's sites, in the structure's order.", "The formation energy is relative to bcc Rb, bcc Li, double hcp La and O₂ molecules.", "Our list of phases has no other structure of this formula, so none was compared.", "The gap in r²SCAN is typically 20 to 30% too narrow, by our tests."], "values": {"formation_energy_eV_per_atom": -2.932, "energy_above_hull_meV_per_atom": 4, "cohesive_energy_eV_per_atom": 5.63, "band_gap_eV": 3.72, "gap_is_direct": false, "least_direct_gap_eV": 3.85, "density_g_per_cm3": 5.22, "volume_Å3_per_atom": 17.26, "magnetic_order": "none", "dimensions_of_bonding": 3, "is_polar": false, "nearest_neighbours_Å": {"Li–O": 1.94, "La–O": 2.35, "Rb–O": 3.11}, "neighbours": {"Rb": "8 O (2 at 3.11, 4 at 3.18 and 2 at 3.25 Å) [1 more O at 3.69 Å]", "Li": "4 O (2 at 1.94 and 2 at 2.10 Å) [LiO₄ tetrahedron, angles 101 to 131°]", "La": "6 O at 2.35 to 2.57 Å [LaO₆ octahedron, angles 80 to 100°]", "O1": "4 La at 2.57 Å and 2 Rb at 3.25 Å", "O2": "2 Li at 2.10 Å (123° apart), 2 La at 2.35 Å and 2 Rb at 3.11 Å", "O3": "1 Li at 1.94 Å, 3 La (2 at 2.41 and 1 at 2.43 Å) and 2 Rb at 3.18 Å"}, "shortest_distances_of_other_pairs_Å": {"Li–La": 3.03, "Rb–Li": 3.27, "La–La": 3.56, "Rb–Rb": 3.7, "Li–Li": 3.7}, "lowest_mixture_of_other_formulas": [{"formula": "RbLaO2", "space_group": "R-3m", "share_of_atoms": 0.5, "formation_energy_eV_per_atom": -2.827, "structure_is_from": "the Materials Project"}, {"formula": "La2O3", "space_group": "P-3m1", "share_of_atoms": 0.312, "formation_energy_eV_per_atom": -3.683, "structure_is_from": "the Materials Project"}, {"formula": "Li2O", "space_group": "Fm-3m", "share_of_atoms": 0.188, "formation_energy_eV_per_atom": -1.982, "structure_is_from": "the Materials Project"}], "energy_above_that_mixture_meV_per_atom": 4}, "structure": {"cell": {"a": 3.705, "b": 12.389, "c": 12.033}, "sites": [["Rb", "4c", 0, 0.0993, 0.25], ["Li", "4c", 0, 0.8166, 0.25], ["La", "8f", 0, 0.3674, 0.0575], ["O", "4a", 0, 0, 0], ["O", "4c", 0, 0.3973, 0.25], ["O", "8f", 0, 0.2488, 0.6033]], "relaxed_in": "r²SCAN", "before_relaxation": {"source": "a calculated one from the Alexandria database", "space_group": "Cmcm", "cell": {"a": 3.722, "b": 12.453, "c": 12.115}, "sites": [["Rb", "4c", 0, 0.0981, 0.25], ["Li", "4c", 0, 0.8173, 0.25], ["La", "8f", 0, 0.367, 0.0574], ["O", "4a", 0, 0, 0], ["O", "4c", 0, 0.3968, 0.25], ["O", "8f", 0, 0.2485, 0.6018]]}}, "notes_on_the_results": {"notes": ["Through its 4 O, Li shares edges with 4 La, and corners with 2 Li (Li–O–Li 123°) and 2 La. Through its 6 O, La shares edges with 2 Li and 5 La, and corners with 1 Li and 3 La (La–O–La 162 to 180°). That count leaves out Rb.", "The relaxed crystal is itself among the listed phases, one from Alexandria.", "No moments survive from a start with parallel spins.", "The band gap is indirect, from a point near k = (0.5, 0.5, 0.34) to the zone-boundary point k = (0, 1, 0). The least direct gap lies at a point near k = (0, 1, 0.16). Here k is in the reciprocal axes of the conventional cell."]}, "run_times": {"relaxation_and_ground_state": ["The learned potential PET-MAD, first guess at the structure, which DFT may not use (16 atoms): 18 s on 4 vCPUs (AMD EPYC).", "r²SCAN single point, 2 runs (16 atoms): 17 s (40 k-points, spin-polarised) and 24 s (180 k-points) on 4 vCPUs (Intel Xeon).", "r²SCAN relaxation (16 atoms, 40 k-points, 5 steps): 18 s on 4 vCPUs (Intel Xeon).", "r²SCAN single point with band energies (16 atoms, 40 k-points, bands at 51 k-points): 6 s on 16 vCPUs (AMD EPYC).", "r²SCAN single point with band energies, 2 runs (16 atoms, 40 k-points): 23 s (bands at 15 k-points) and 25 s (bands at 26 k-points) on 4 vCPUs (Intel Xeon).", "Together these used 9.9 vCPU-minutes."]}}